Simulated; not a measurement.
{"formula": "SrPdF5", "space_group": "C2/c", "property": "orbital make-up of the electronic states", "method": {"name": "r²SCAN, with Löwdin's projections of the states", "program": "our DFT code", "known_error": "In our tests on 61 crystals, our DFT code and VASP agreed within 0.05 eV on a centre and 1 point on a share nine times in ten, but another choice of orbitals often changes a share by 10 to 60% of itself, and typically moves a centre by 0.1 eV, or by 0.3 for an early metal's d and 0.7 for a metal's p."}, "notes": ["Our DFT code projects the states on free atoms' orbitals, made orthogonal by Löwdin's method, and our own script averages over energy, so counts and shares are approximate.", "A shell's centre is the mean energy of the middle 80% of its filled states, over all its element's atoms, and its marks are the means around their 10% and 90% points. Its count includes its share of the bonds, so a formally empty shell has one too.", "What a shell has below the lowest energy that is counted, as in the 2s bands of N, O and F, is left out, so its count can be short.", "Energies are from the valence-band top, and states are counted down to −12 eV. A shell may have gaps between its marks, so its centre is a mean and needn't be a level. Weight in a distant band can pull a mark far out, and the centre too.", "The shares of the highest filled and the lowest empty state are means over any states that are degenerate with them. Those within 0.3 eV can differ, since a flatter band nearby can outweigh that state.", "The rest of the states lies in shells that aren't named, such as most elements' outer s, or in no orbital, as between the atoms. Most metals' empty p shells aren't projected on, so their neighbours' counts and shares take in part of that weight.", "The empty d shell of Sr is projected on for the shares, and not for the counts.", "The d shell of Sr is wide enough to take in part of the neighbours' states, so its weight in the filled states can be too high.", "The remaining notes are on the crystal's structure and ground state.", "r²SCAN can choose the wrong magnetic order, or give one to a crystal that really has none."], "caution": "The crystal's structure or ground state is in some doubt; see the notes after the results.", "structure": {"cell": {"a": 9.561, "b": 6.575, "c": 8.405, "beta": 116.18}, "sites": [["Sr", "4e", 0, 0.4534, 0.25], ["Pd", "4a", 0, 0, 0], ["F", "4e", 0, 0.0707, 0.25], ["F", "8f", 0.0079, 0.2987, 0.9771], ["F", "8f", 0.2248, 0.0136, 0.6141]], "relaxed_in": "r²SCAN", "starting_structure": "a calculated one from the Alexandria database"}, "values": {"filled_shells": {"Pd 4d": {"electrons_per_atom": 7.9, "centre_eV": -3.07, "lower_mark_eV": -6.2, "upper_mark_eV": -0.8}, "F 2p": {"electrons_per_atom": 5.6, "centre_eV": -3.97, "lower_mark_eV": -5.8, "upper_mark_eV": -2.2}}, "shares_within_0.3_eV_of_the_valence_band_top_percent": {"Pd 4d": 57, "F 2p": 38, "the rest": 5}, "shares_within_0.3_eV_of_the_conduction_band_bottom_percent": {"Pd 4d": 58, "F 2p": 35, "Sr 4d": 1, "the rest": 6}, "shares_of_the_highest_filled_state_percent": {"Pd 4d": 54, "F 2p": 41, "the rest": 5}, "shares_of_the_lowest_empty_state_percent": {"Pd 4d": 57, "F 2p": 34, "Sr 4d": 1, "the rest": 8}}, "ground_state": {"method": "r²SCAN", "program": "our DFT code", "energy_above_hull_meV_per_atom": 27, "magnetic_order": "antiferromagnetic"}, "notes_on_the_results": {"notes": ["The remaining notes are on the crystal's structure and ground state.", "Without a U, the gap in r²SCAN of a compound with moments on an open d shell can be several times too narrow."]}, "run_times": {"this_property": ["Our DFT code, r²SCAN single point with density of states, 2 runs (14 atoms, 5×5×5 k-mesh, 11×11×11 k-mesh for the density of states, spin-polarised): 1.9 to 2.6 min each on 16 vCPUs (AMD EPYC).", "Of these, the runs added for the analysis of the shells (methods run: r²SCAN) used 41 vCPU-minutes.", "Of these, the runs added for the analysis of the band edges (methods run: r²SCAN) used 30 vCPU-minutes.", "A calculation may also rest on runs that weren't added for it."]}}